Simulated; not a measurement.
{"formula": "C22H4F8O2", "space_group": "P-1", "property": "refractive index and optical absorption", "method": {"name": "r²SCAN+rVV10 by independent particles, moved to HSE06's gap, without excitons, local fields, phonons or spin–orbit coupling", "program": "dft", "known_error": "In our tests on three crystals of molecules or rare-gas atoms the refractive index was 6 to 9% too high, partly because their relaxed cells are denser than the measured ones."}, "notes": ["Local fields, which are strong in a molecule or a molecular ion, would lower the index most along its bonds, and can halve the birefringence, though they hardly changed a carbonate's.", "The onsets rest on HSE06's gap, which is too narrow in such crystals, and leave out excitons, which lower a real edge and so take back much of that error, or reverse it. In our two tests, that gap lay 0.3 and 0.4 eV above the measured edge of absorption.", "Coordinates of k are in the reciprocal axes of the conventional cell."], "caution": "The crystal's structure or ground state is in some doubt; see the notes after the results.", "values": {"refractive_index_at_long_wavelengths": 2.03, "electronic_permittivity": 4.11, "refractive_index_at_589_nm": 2.25, "refractive_index_at_589_nm_by_polarisation": {"at 51° from a": 1.55, "at 35° from b": 2.18, "at 30° from c": 2.84}, "birefringence_at_long_wavelengths": 0.928, "birefringence_at_589_nm": 1.292, "abbe_number": null, "onset_of_direct_absorption_at_1_per_μm_eV": 2.73, "onset_above_band_gap_eV": 0.2, "onset_of_direct_absorption_at_10_per_μm_eV": 2.75, "direct_absorption_at_589_nm_per_μm": 0, "efficiency_of_an_ideal_solar_cell_0.5_μm_thick_by_direct_absorption_percent": 7.6}, "structure": {"cell": {"a": 4.833, "b": 5.411, "c": 14.442, "alpha": 91.93, "beta": 92.01, "gamma": 101.18}, "sites": [["C", "2i", 0.0557, 0.0769, 0.2888], ["C", "2i", 0.0696, 0.1483, 0.8902], ["C", "2i", 0.1208, 0.7692, 0.1677], ["C", "2i", 0.1197, 0.1846, 0.379], ["C", "2i", 0.1362, 0.8416, 0.7728], ["C", "2i", 0.1861, 0.8743, 0.2581], ["C", "2i", 0.1982, 0.9496, 0.8601], ["C", "2i", 0.3064, 0.0949, 0.4373], ["C", "2i", 0.3657, 0.2097, 0.5321], ["C", "2i", 0.3735, 0.7853, 0.3191], ["C", "2i", 0.4337, 0.8922, 0.4072], ["H", "2i", 0.0209, 0.3369, 0.4034], ["H", "2i", 0.4738, 0.632, 0.2975], ["O", "2i", 0.2524, 0.3802, 0.5599], ["F", "2i", 0.1352, 0.2513, 0.9747], ["F", "2i", 0.2457, 0.5837, 0.1373], ["F", "2i", 0.2643, 0.6549, 0.7465], ["F", "2i", 0.379, 0.8684, 0.9173]], "relaxed_in": "r²SCAN+rVV10", "starting_structure": "a measured one from the Crystallography Open Database"}, "ground_state": {"method": "r²SCAN+rVV10", "program": "dft", "energy_above_hull_meV_per_atom": 296, "magnetic_order": "none"}, "notes_on_the_results": {"notes": ["Every transition is moved up by 0.64 eV, which makes the least direct gap 2.73 eV, as in HSE06. The band gap in HSE06 is 2.54 eV, and without phonons nothing is absorbed between the two.", "The transition across r²SCAN+rVV10's least direct gap, at a point near k = (0.05, −0.37, 0.02), is weak: its Kane energy 2|p|²/m is 0.35 eV, as a mean over polarisations. The first transition at that point whose mean Kane energy is 1 eV or more lies 0.26 eV higher. But absorption is strong just above that gap, so the transition across the least direct gap doesn't describe the edge.", "Some polarisation reaches 1 per μm at 2.73 eV, and at 2.84 eV all of them do, a spread of 0.11 eV. The first polarisation lies at 20° from c and the last nearly perpendicular to the ac plane, 87° apart.", "Up to 10 eV, the mean ε₂, smoothed by 0.1 eV, has peaks of 4.9 at 2.9 eV, 6.8 at 4.0 eV, 3.0 at 5.3 eV and 1.4 at 7.3 eV.", "The mean index rises by 0.3559 from 656 to 486 nm, for an Abbe number of 3.5, which doesn't count, since the crystal absorbs at or near those wavelengths.", "Sunlight (AM1.5G) offers 5.7 mA/cm² above the band gap of 2.54 eV, of which a film 500 nm thick on a mirror, with no reflection at its front, absorbs 3.7 by direct transitions. With only the radiative loss of a perfect absorber with that gap, a film's efficiency would be 7.6%.", "The remaining notes are on the crystal's structure and ground state.", "Its volume ends 7% smaller than in the measured structure from which it began. The calculation leaves out thermal and zero-point expansion.", "In our tests on crystals of molecules, so narrow a gap in r²SCAN+rVV10 was typically 25 to 40% narrower than HSE06's, which may itself be too narrow."]}, "run_times": {"this_property": ["HSE06 single point with band energies (36 atoms, 30 k-points, bands at 8 k-points): 27 s on 16 vCPUs (AMD EPYC).", "r²SCAN+rVV10 single point with independent-particle optics (36 atoms, 50 k-points, 169 bands, k·p interpolation between the k-points): 31 s on 16 vCPUs (Intel Xeon).", "r²SCAN+rVV10 single point with independent-particle optics (36 atoms, 50 k-points, 1 k-point for the optics, 48 empty bands): 23 s on 16 vCPUs (AMD EPYC).", "Together these used 22 vCPU-minutes."]}}